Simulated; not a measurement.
{"formula": "KBO2", "space_group": "R-3c", "property": "relaxed structure and ground state", "method": {"name": "PBEsol", "program": "dft", "in_general": "The crystal is relaxed with density functional theory in a plane-wave PAW code, using PBEsol, a GGA functional, with spin. DFT starts from a learned potential's guess (PET-MAD or PET-OMat) where that lies near the starting structure, and from the starting structure too where the guess goes far. A few collinear magnetic orders are tried wherever a moment survives, and the relaxation keeps the starting symmetry unless such an order lowers it. All this is at 0 K, for perfectly ordered crystals, without zero-point energy, spin–orbit coupling, a Hubbard U or long-range dispersion forces."}, "values": {"volume_Å3_per_atom": 14.14, "density_g_per_cm3": 2.4, "formation_energy_eV_per_atom": -2.333, "band_gap_eV": 4.2, "least_direct_gap_eV": 4.2, "magnetic_order": "none"}, "structure": {"cell": {"a": 12.713, "c": 7.273}, "sites": [["K", "18e", 0.4401, 0, 0.25], ["B", "18e", 0.1137, 0, 0.25], ["O", "18e", 0.2176, 0, 0.25], ["O", "18e", 0.8909, 0, 0.25]], "relaxed_in": "PBEsol", "starting_structure": "a measured one from the Crystallography Open Database", "before_relaxation": {"space_group": "R-3c", "cell": {"a": 12.76, "c": 7.34}, "sites": [["K", "18e", 0.4387, 0, 0.25], ["B", "18e", 0.1111, 0, 0.25], ["O", "18e", 0.2157, 0, 0.25], ["O", "18e", 0.8916, 0, 0.25]]}}, "measured": ["Measured at an unlisted temperature: a = 12.760 Å and c = 7.340 Å (Schneider and Carpenter, Acta Crystallographica B 26, 1189, 1970; COD 2106433). The relaxed volume is 1.6% smaller. In the measured cell, the relaxed fractional coordinates put every atom within 0.04 Å of its measured place."], "notes_on_the_results": {"notes": ["Relaxed KBO₂: space group R-3c, 24 atoms in the primitive cell, 14.14 Å³ per atom, 2.40 g/cm³", "Neighbours: K has 7 O at 2.75 to 2.83 Å. B has 3 O (1 at 1.32 and 2 at 1.42 Å). O1 has 1 B at 1.32 Å and 5 K (2 at 2.77, 2 at 2.81 and 1 at 2.83 Å). O2 has 2 B at 1.42 Å (124° apart) and 2 K at 2.75 Å. The shortest K–B distance is 3.09 Å and K–K 3.38 Å.", "Formation energy: −2.333 eV per atom, from bcc K (space group Im-3m), α-rhombohedral B (space group R-3m) and O₂ molecules.", "Magnetism: no moments survive from a start with parallel spins.", "Band gap (PBEsol): 4.20 eV, direct, at Γ."]}, "run_times": {"this_calculation": ["PBEsol single point, 2 runs (24 atoms): 12 s (28 k-points, spin-polarised) and 13 s (5×5×5 k-mesh) on 4 vCPUs (AMD EPYC).", "PBEsol relaxation (24 atoms, 28 k-points, 6 steps): 14 s on 4 vCPUs (AMD EPYC).", "PBEsol single point with band energies, 2 runs (24 atoms, 28 k-points): 8 s (bands at 3 k-points) and 16 s (bands at 44 k-points) on 4 vCPUs (AMD EPYC).", "Together these used 4.2 vCPU-minutes."]}}